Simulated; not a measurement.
{"formula": "Hf3RuZn2", "space_group": "P4/mmm", "property": "electric field gradients and quadrupole couplings", "method": {"name": "r²SCAN", "program": "dft", "known_error": "In our tests on 74 crystals, 83 quadrupole couplings of various elements lay typically 10% from the measured ones, and within 25% four times in five, though small ones can be far off."}, "notes": ["The gradients are for atoms at rest. Vzz is the tensor's principal value of largest size. A coupling is the size of eQVzz/h, for the isotope's tabulated quadrupole moment Q (Stone, IAEA, INDC(NDS)-0833, 2021). A site's number counts its element's sites in the structure's order.", "Spin–orbit coupling is left out, which can move the gradients at and beside Hf. In our tests it moved some heavy elements' by next to nothing, and Bi's in Bi₂Se₃ by over half."], "caution": "Some of these results are doubtful; see the notes after them.", "values": {"sites": {"Hf1": {"Vzz_1e21_V_per_m2": 0.22, "asymmetry": 0.0, "isotope": "177Hf", "quadrupole_coupling_size_MHz": 18.1, "highest_NQR_line_MHz": 3.87}, "Hf2": {"Vzz_1e21_V_per_m2": 0.28, "asymmetry": 0.0, "isotope": "177Hf", "quadrupole_coupling_size_MHz": 22.5, "highest_NQR_line_MHz": 4.82}, "Ru": {"Vzz_1e21_V_per_m2": -2.78, "asymmetry": 0.0, "isotope": "101Ru", "quadrupole_coupling_size_MHz": 30.9, "highest_NQR_line_MHz": 9.27}, "Zn": {"Vzz_1e21_V_per_m2": 1.34, "asymmetry": 0.0, "Vzz_axis": "along c", "isotope": "67Zn", "quadrupole_coupling_size_MHz": 3.96, "highest_NQR_line_MHz": 1.19}}}, "structure": {"cell": {"a": 3.25, "c": 9.874}, "sites": [["Hf", "1a", 0, 0, 0], ["Hf", "2g", 0, 0, 0.338], ["Ru", "1d", 0.5, 0.5, 0.5], ["Zn", "2h", 0.5, 0.5, 0.1672]], "relaxed_in": "r²SCAN", "starting_structure": "a calculated one from the Alexandria database"}, "ground_state": {"method": "r²SCAN", "program": "dft", "energy_above_hull_meV_per_atom": 23, "magnetic_order": "none"}, "notes_on_the_results": {"notes": ["At Hf1, Hf2 and Ru, a coarser mesh of k-points may change the gradient by up to a quarter, or by 0.04 × 10²¹ V/m² where it is small."]}, "run_times": {"this_property": ["r²SCAN single point with electric field gradients (6 atoms, 3,888 k-points): 19 s on 16 vCPUs (AMD EPYC).", "r²SCAN single point with electric field gradients (6 atoms, 1,800 k-points): 31 s on 4 vCPUs (AMD EPYC).", "Together these used 7.1 vCPU-minutes."]}}